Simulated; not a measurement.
{"formula": "Cs3La2TbS6", "space_group": "C2/m", "property": "refractive index and optical absorption", "method": {"name": "r²SCAN+rVV10 by independent particles, moved to HSE06's gap, without excitons, local fields, phonons or spin–orbit coupling", "program": "our DFT code", "known_error": "We have no test with 4f electrons held in the core, and in our tests on 54 other crystals with direct gaps over 1.2 eV, it missed the refractive index measured below the gap by 3% on average."}, "notes": ["The 4f electrons of Tb are held in the core, so every transition from or to them is missing, and the real crystal can absorb light below these onsets. r²SCAN+rVV10 misplaces the f levels of La, so the transitions from or to them are unreliable.", "The onsets share the error of HSE06's gap. In our tests on six semiconductors with 4f electrons in the core, HSE06's gap was narrower than the measured one, mostly an edge of absorption, by 0.35 eV on average and by up to 0.6.", "Coordinates of k are in the reciprocal axes of the conventional cell.", "The remaining notes are on the crystal's structure and ground state.", "Tb is calculated as trivalent, with its 4f electrons held in the core, so their moment and levels are left out. Its PAW file is pslibrary's, regenerated with an added f projector that was set by agreement with VASP.", "The gap in r²SCAN+rVV10 is usually too narrow, but the 4f levels that are left out, above all Pr's and Tb's, can really lie inside a wide gap, and make the real one narrower still."], "structure": {"cell": {"a": 7.328, "b": 12.692, "c": 8.395, "beta": 106.93}, "sites": [["Cs", "2a", 0, 0, 0], ["Cs", "4g", 0, 0.3318, 0], ["La", "4h", 0, 0.1665, 0.5], ["Tb", "2d", 0, 0.5, 0.5], ["S", "4i", 0.2411, 0, 0.6879], ["S", "8j", 0.2231, 0.3392, 0.6869]], "relaxed_in": "r²SCAN+rVV10", "starting_structure": "a calculated one from the Alexandria database"}, "values": {"refractive_index_at_long_wavelengths": 2.15, "electronic_permittivity": 4.63, "refractive_index_at_589_nm": 2.25, "refractive_index_at_589_nm_by_polarisation": {"perpendicular to the ab plane": 2.19, "along b": 2.28, "along a": 2.28}, "birefringence_at_long_wavelengths": 0.071, "birefringence_at_589_nm": 0.089, "abbe_number": 15, "onset_of_direct_absorption_at_1_per_μm_eV": 3.5, "onset_above_band_gap_eV": 0.28, "onset_of_direct_absorption_at_10_per_μm_eV": 3.69, "direct_absorption_at_589_nm_per_μm": 0, "efficiency_of_an_ideal_solar_cell_0.5_μm_thick_by_direct_absorption_percent": 1.2}, "ground_state": {"method": "r²SCAN+rVV10", "program": "our DFT code", "energy_above_hull_meV_per_atom": 8, "magnetic_order_without_4f_moments": "none"}, "notes_on_the_results": {"notes": ["Every transition is moved up by 0.60 eV, which makes the least direct gap 3.39 eV, as in HSE06. The band gap in HSE06 is 3.22 eV, and without phonons nothing is absorbed between the two.", "The transition across r²SCAN+rVV10's least direct gap, at a point near k = (0.5, 0.39, −0.5), is weak: its Kane energy 2|p|²/m is 0.01 eV, as a mean over polarisations. The first transition at that point whose mean Kane energy is 1 eV or more lies 0.15 eV higher.", "The polarisations' onsets lie close together: their spread, from where one reaches 1 per μm to where all do, is 0.02 eV.", "Up to 10 eV, the mean ε₂, smoothed by 0.1 eV, has peaks of 5.1 at 5.1 eV and 8.5 at 7.7 eV."]}, "run_times": {"this_property": ["Our DFT code, HSE06 single point with band energies (12 atoms, 30 k-points, bands at 7 k-points): 7.0 min on 16 vCPUs (Intel Xeon).", "Our DFT code, r²SCAN+rVV10 single point with independent-particle optics (12 atoms, 48 k-points, 143 bands, k·p interpolation between the k-points): 2.1 min on 4 vCPUs (Intel Xeon).", "Our DFT code, r²SCAN+rVV10 single point with independent-particle optics (12 atoms, 48 k-points, 1 k-point for the optics, 57 empty bands): 43 s on 4 vCPUs (Intel Xeon).", "Together these used 2.0 vCPU-hours."]}}